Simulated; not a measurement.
{"formula": "InSbSe4", "space_group": "P2/m", "property": "phonon spectrum", "method": {"name": "harmonic phonons by finite displacements in r²SCAN+rVV10", "program": "The DFT code for the forces and phonopy 4.13 for the interpolation, with our own scripts for the force constants and sums", "known_error": "In our tests on crystals that r²SCAN makes metals without moments, the entropy at 298 K was typically 2% from the measured one and at worst 13% too low (13 crystals), the highest optical frequency at Γ, without any longitudinal shift, typically 4% and at worst 14% (14), and the zone's boundary wasn't tested."}, "notes": ["The force constants are from frozen waves at 8 distinct wavevectors, on a superlattice that is at least 7 Å across. The softest waves were calculated again with more k-points.", "The electrons are smeared by 0.15 eV, which weakens any anomaly that comes from the Fermi surface.", "The sums over the modes are given whether or not the crystal survives to each temperature, and leave out anharmonicity, thermal expansion and the electrons' part.", "The k-points can move a metal's low modes far: in our tests a denser mesh raised one by half in one metal, and made a large imaginary one real in another.", "An instability that the Fermi surface causes between the calculated wavevectors could be missed, as could a weak one to a uniform strain.", "The Debye temperature is that of a Debye spectrum with the same mean frequency, and can lie far from the usual one, which rests on the sound waves.", "A negative frequency is an imaginary one.", "Wavevectors q are in the reciprocal axes of the conventional cell.", "The values leave out spin–orbit coupling."], "caution": "Some of these results are doubtful; see the notes after them.", "values": {"has_imaginary_modes": false, "highest_frequency_cm-1": 252, "optical_frequencies_at_gamma_cm-1": [59, 72, 98, 119, 122, 126, 139, 144, 148, 155, 169, 170, 184, 210, 245], "frequencies_at_zone_boundary_cm-1": {"q = (1/2, 0, 0)": [23, 25, 37, 56, 68, 102, 104, 120, 128, 144, 146, 151, 152, 170, 174, 181, 210, 252], "q = (1/2, 0, 1/2)": [31, 43, 53, 56, 84, 96, 107, 128, 144, 146, 148, 149, 155, 168, 181, 189, 190, 230], "q = (0, 0, 1/2)": [34, 36, 50, 53, 86, 99, 105, 124, 146, 147, 149, 155, 159, 170, 184, 188, 192, 229], "q = (0, 1/2, 0)": [49, 57, 95, 95, 106, 118, 120, 139, 143, 147, 148, 149, 163, 168, 185, 187, 189, 202], "q = (1/2, 1/2, 0)": [50, 52, 98, 100, 101, 119, 119, 136, 142, 142, 148, 152, 165, 167, 188, 188, 188, 199], "q = (1/2, 1/2, 1/2)": [53, 58, 65, 75, 117, 117, 121, 130, 132, 143, 149, 150, 163, 169, 180, 181, 210, 215], "q = (0, 1/2, 1/2)": [57, 59, 70, 78, 101, 103, 116, 128, 142, 145, 155, 155, 163, 169, 177, 180, 210, 220]}, "dispersion_cm-1": {"(ζ, 0, 0)": {"ζ = 0": [0, 0, 0, 59, 72, 98, 119, 122, 126, 139, 144, 148, 155, 169, 170, 184, 210, 245], "ζ = 1/8*": [8, 9, 14, 59, 71, 100, 116, 122, 125, 141, 145, 148, 155, 169, 171, 183, 210, 246], "ζ = 1/4*": [15, 17, 26, 58, 70, 102, 111, 121, 125, 143, 146, 149, 154, 170, 172, 182, 210, 249], "ζ = 3/8*": [20, 23, 34, 56, 68, 102, 106, 120, 127, 144, 146, 151, 152, 170, 174, 181, 210, 251], "ζ = 1/2": [23, 25, 37, 56, 68, 102, 104, 120, 128, 144, 146, 151, 152, 170, 174, 181, 210, 252]}, "(0, ζ, 0)": {"ζ = 0": [0, 0, 0, 59, 72, 98, 119, 122, 126, 139, 144, 148, 155, 169, 170, 184, 210, 245], "ζ = 1/8*": [12, 23, 43, 52, 86, 109, 121, 121, 128, 144, 147, 147, 156, 167, 173, 184, 207, 237], "ζ = 1/4*": [28, 46, 49, 79, 108, 115, 122, 129, 129, 145, 149, 157, 159, 161, 179, 189, 198, 216], "ζ = 3/8*": [42, 53, 72, 100, 109, 119, 121, 136, 138, 147, 147, 150, 165, 172, 185, 186, 194, 198], "ζ = 1/2": [49, 57, 95, 95, 106, 118, 120, 139, 143, 147, 148, 149, 163, 168, 185, 187, 189, 202]}, "(0, 0, ζ)": {"ζ = 0": [0, 0, 0, 59, 72, 98, 119, 122, 126, 139, 144, 148, 155, 169, 170, 184, 210, 245], "ζ = 1/8*": [-6, 15, 27, 58, 71, 99, 120, 122, 126, 140, 148, 150, 155, 168, 170, 184, 210, 243], "ζ = 1/4*": [5, 28, 52, 56, 66, 102, 115, 125, 130, 142, 153, 153, 159, 165, 171, 185, 208, 237], "ζ = 3/8*": [21, 41, 47, 60, 74, 104, 107, 124, 140, 144, 151, 157, 160, 169, 175, 187, 200, 231], "ζ = 1/2": [34, 36, 50, 53, 86, 99, 105, 124, 146, 147, 149, 155, 159, 170, 184, 188, 192, 229]}}, "density_of_states": {"bin_width_cm-1": 20, "percent_of_modes": [1, 4, 10, 5, 4, 13, 12, 18, 14, 10, 6, 2, 0]}, "mean_frequency_cm-1": 131, "mean_frequency_by_element_cm-1": {"In": 112, "Sb": 134, "Se": 135}, "debye_temperature_of_the_mean_frequency_K": 252, "widest_gap_cm-1": 0, "zero_point_energy_meV_per_atom": 24.4, "vibrational_free_energy_meV_per_atom": {"50 K": 23, "100 K": 18, "200 K": -7, "298 K": -43, "600 K": -197, "1000 K": -461}, "vibrational_entropy_J_per_K_mol_atoms": {"50 K": 6.0, "100 K": 15.8, "200 K": 30.4, "298 K": 39.8, "600 K": 56.9, "1000 K": 69.5}, "isochoric_heat_capacity_J_per_K_mol_atoms": {"50 K": 9.7, "100 K": 18.3, "200 K": 22.9, "298 K": 24.0, "600 K": 24.7, "1000 K": 24.9}, "isochoric_specific_heat_at_298_K_J_per_g_K": 0.261, "mean_on_site_force_constant_N_per_m": {"In": 107, "Sb": 159, "Se": 95}, "rms_displacement_along_one_axis_at_298_K_Å": null, "rms_displacement_along_one_axis_at_0_K_Å": null, "rms_displacement_by_axis_at_298_K_Å": null}, "structure": {"cell": {"a": 6.118, "b": 3.83, "c": 6.658, "beta": 90.67}, "sites": [["In", "1a", 0, 0, 0], ["Sb", "1f", 0, 0.5, 0.5], ["Se", "2m", 0.2609, 0, 0.6635], ["Se", "2n", 0.2572, 0.5, 0.1775]], "relaxed_in": "r²SCAN+rVV10", "starting_structure": "a calculated one from the Alexandria database"}, "ground_state": {"method": "r²SCAN+rVV10", "program": "dft", "energy_above_hull_meV_per_atom": 67, "magnetic_order": "none"}, "notes_on_the_results": {"notes": ["No mode is imaginary at the wavevectors that were calculated. Between them the interpolation dips to 17i cm⁻¹ in a few modes, which is probably its own error. Calculated directly at q = (1/4, 0, −1/4), where it gave 13i, the lowest mode is 25 cm⁻¹.", "The zone's boundary is listed only where a wave doubles the cell. The softest mode there has 54% of its kinetic energy on Se, 25% on Sb and 22% on In, and moves the atoms mostly along c.", "The spectrum has no gap wider than 6 cm⁻¹.", "The displacements are unsettled and may be far off, and the sums at 50 to 200 K are less sure than the rest, since they rest on the longest waves, which the interpolation makes too soft.", "It's calculated as a metal, without LO–TO splitting, so if the real crystal has a gap, the top of each band of modes may be too low.", "The dispersion's lines are in the reciprocal axes of the conventional cell, and run from Γ up to the wave that doubles the primitive cell. A point with * is interpolated, which is least sure for the lowest branches, and can make a real mode imaginary. On a superlattice under 10 Å across, a low mode with * can be off by half or more, as one was in our test of HfVGe. Here the interpolation may well make the lowest modes too soft."]}, "run_times": {"this_property": ["r²SCAN+rVV10 single point, 75 runs: from 14 s (6 atoms, 640 k-points) to 2.0 min (24 atoms, 144 k-points) on 16 vCPUs (AMD EPYC), summing to 63 min.", "phonopy, phonon spectrum and thermal properties from given force constants (6 atoms): 2 s on 4 vCPUs (AMD EPYC).", "phonopy, phonon density of states from given force constants (6 atoms): 2 s on 4 vCPUs (AMD EPYC).", "phonopy, phonon dispersion from given force constants (6 atoms): 1 s on 4 vCPUs (AMD EPYC).", "Together these used 17 vCPU-hours."]}}